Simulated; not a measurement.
{"material": "amorphous Ta₆₈Zr₃₂ oxide", "family": "amorphous high-κ oxides", "design": {"base": "Ta", "second": "Zr", "second_percent": 32, "third": null, "third_percent": 0, "fourth": null, "fourth_percent": 0, "nitrogen": 0}, "nominal_atomic_percent": {"O": 70.06, "Ta": 20.36, "Zr": 9.58}, "method": "One cell of this glass, which learned potentials quenched from the melt and DFT then relaxed. One cell's values scatter about the glass's. Springs kept the hot anions from pairing. So fast a quench leaves more disorder than a real glass has, and the composition may really crystallise or unmix. VASP then calculated the cells in r²SCAN+rVV10 at one k-point, without spin. A cell counts as relaxed if no force is over 0.15 eV/Å. A learned potential proposes how the ions follow a strain or a field, and directions in which it slides are pinned. That can leave one cell's modulus a fifth too high. The moduli are Voigt's averages, an upper bound. Neighbours are counted within 1.32 times the cation's usual distance to its three nearest anions, and their means are over the cations. The mean bond length averages each kind of bond's median. The formation energy is from the elements' crystals and molecules, whose runs had their own cutoff and k-meshes, with no correction. The electrons' responses are plain r²SCAN's. The spectrum is of independent electrons on a finer mesh, with the empty bands raised by HSE06's shift. Tauc's line is fitted where α is 30,000 to 200,000 per cm, and no gap is given where it ends well below the cells' lowest transitions. The index is at 633 nm, from ε∞ in a finite field, with that spectrum's dispersion.", "check_against_measurements": {"summary": "Against measurements on dense films and bulk glasses of oxides and oxynitrides, this method's mean error, and its root-mean-square error in a change, were: density 1% low and 5% (45 cases); Young's modulus 18% low and 21% (29 cases); index 1% high and 3% (34 cases); dielectric constant κ 3% low and 37% (76 cases); Tauc gap 13% low and 23% (31 cases, and 1 with no value). Over amorphous materials of all sorts, they were 1% high and 2% for 50 bond lengths, and 1% high and 13% for 53 coordination numbers. No formation energy or thermal conductivity was compared.", "properties": {"density": {"bar": "met", "least_change_taken_as_resolved": "12%"}, "Young's modulus": {"bar": "missed, with an error in a change of 21% (23% among films), against a bar of 11% and 64% for predicting no change", "least_change_taken_as_resolved": "26%"}, "refractive index": {"bar": "missed, with an error in a change of 4.1% among films, against a bar of 3.5% and 19% for predicting no change", "least_change_taken_as_resolved": "7%"}, "dielectric constant κ": {"bar": "missed, with an error in a change of 37% (45% among films), against a bar of 15% and 90% for predicting no change", "least_change_taken_as_resolved": "57%"}, "Tauc gap": {"bar": "missed, with an error in a change of 23%, against a bar of 9% and 39% for predicting no change", "least_change_taken_as_resolved": "26%"}, "mean bond length": {"bar": "missed, with an error in a change of 2.7% among films, against a bar of 2% and 22% for predicting no change", "least_change_taken_as_resolved": "4%"}, "mean coordination number": {"bar": "missed, with an error in a change of 13% (15% among films), against a bar of 10% and 69% for predicting no change", "least_change_taken_as_resolved": "17%"}}}, "known_limit": "In the comparison with measurements, five of nine films with much La or Zr had a calculated κ of 1.6 to 1.8 times the measured one, though two of LaLuO₃ had a third too little. So a rise in κ that comes from adding either may not be real.", "atoms_in_the_cell": {"O": 68, "Ta": 20, "Zr": 9}, "density_g_per_cm3": 7.256, "youngs_modulus_gpa": 121.466, "mean_coordination": 6.138, "mean_bond_length_angstrom": 2.027, "formation_energy_ev_per_atom": -3.226, "static_dielectric_constant": 19.971, "refractive_index": 2.153, "tauc_gap_ev": 4.788, "bulk_modulus_gpa": 101.703, "shear_modulus_gpa": 46.684, "electronic_dielectric_constant": 4.453, "hse06_gap_between_levels_at_gamma_ev": 4.578, "failures": [], "structure_from_the_learned_potential": {"cubic_cell_side_angstrom": 10.859, "positions_angstrom": {"O": [[3.365, 5.6, 1.835], [6.486, 9.584, 2.64], [2.236, 4.519, 7.655], [7.064, 3.934, 6.646], [9.09, 4.967, 8.254], [9.796, 9.483, 1.767], [10.71, 8.342, 10.703], [2.328, 0.325, 2.317], [8.249, 1.094, 7.551], [4.119, 1.748, 0.423], [10.742, 3.017, 7.488], [6.488, 4.81, 3.922], [7.592, 8.142, 1.009], [6.268, 7.752, 4.814], [4.32, 3.689, 6.447], [9.217, 4.336, 3.659], [6.215, 2.202, 4.811], [1.451, 1.107, 7.09], [10.159, 0.33, 5.889], [1.969, 3.389, 1.215], [9.053, 8.677, 6.947], [10.734, 6.758, 7.804], [0.051, 7.709, 5.142], [1.397, 5.125, 3.565], [0.106, 2.148, 3.88], [0.347, 4.493, 9.731], [1.492, 8.524, 8.676], [3.767, 8.778, 4.206], [10.672, 1.247, 0.979], [4.342, 1.085, 6.908], [6.638, 0.969, 1.296], [2.171, 2.721, 5.58], [6.578, 10.164, 6.895], [8.64, 6.001, 5.666], [9.143, 2.831, 5.836], [5.676, 6.686, 2.267], [3.676, 7.63, 9.834], [5.911, 9.005, 9.412], [5.572, 3.84, 1.377], [7.897, 10.512, 4.626], [7.16, 7.054, 8.166], [1.554, 6.366, 0.071], [5.011, 6.145, 7.043], [4.455, 3.111, 8.968], [3.869, 3.589, 3.768], [6.907, 3.342, 8.995], [0.028, 6.617, 2.176], [8.995, 6.167, 0.004], [8.443, 10.479, 10.56], [3.414, 10.383, 8.788], [0.483, 5.051, 5.827], [1.541, 10.251, 10.64], [2.57, 6.937, 6.187], [4.596, 9.872, 1.025], [10.534, 10.643, 9.006], [8.707, 7.175, 3.131], [8.086, 2.169, 3.348], [1.962, 1.622, 9.403], [2.429, 8.493, 1.584], [5.397, 5.556, 9.396], [10.529, 4.246, 1.288], [4.581, 8.562, 7.209], [4.092, 5.978, 4.484], [1.518, 9.701, 6.577], [9.295, 2.685, 9.508], [4.613, 0.463, 3.695], [5.97, 0.636, 9.542], [8.273, 3.313, 0.849]], "Ta": [[10.252, 10.425, 0.116], [1.081, 7.944, 6.675], [9.399, 4.334, 10.585], [7.691, 3.631, 4.694], [0.142, 1.96, 5.738], [4.485, 7.568, 5.468], [1.555, 5.174, 1.596], [3.501, 9.788, 2.488], [5.192, 7.321, 8.7], [6.926, 7.79, 2.995], [5.509, 4.325, 7.888], [1.98, 8.15, 10.58], [1.478, 10.585, 8.467], [4.895, 4.895, 2.712], [8.742, 6.78, 7.311], [8.403, 10.388, 6.393], [9.525, 7.629, 1.213], [0.377, 4.801, 7.908], [8.511, 2.905, 7.843], [5.161, 10.534, 8.142]], "Zr": [[4.223, 1.98, 4.989], [2.866, 2.507, 7.791], [6.659, 0.667, 3.349], [6.592, 9.932, 0.341], [10.342, 6.006, 4.16], [2.55, 4.784, 5.311], [2.215, 1.495, 0.591], [5.883, 2.413, 10.793], [9.752, 2.642, 2.3]]}}, "structure_relaxed_by_dft": {"cubic_cell_side_angstrom": 10.815, "positions_angstrom": {"O": [[3.343, 5.592, 1.811], [6.022, 9.524, 2.628], [2.249, 4.495, 7.667], [7.044, 3.862, 6.634], [9.058, 4.921, 8.224], [9.796, 9.474, 1.797], [10.669, 8.316, 10.675], [2.397, 0.272, 2.301], [8.226, 1.033, 7.467], [4.132, 1.835, 0.444], [10.709, 2.98, 7.485], [6.442, 4.759, 3.928], [7.557, 8.251, 1.115], [6.263, 7.716, 4.875], [4.305, 3.69, 6.403], [9.178, 4.312, 3.626], [6.211, 2.153, 4.798], [1.44, 1.09, 7.039], [10.076, 0.315, 5.782], [1.917, 3.344, 1.238], [8.993, 8.636, 6.914], [10.68, 6.73, 7.811], [0.01, 7.668, 5.152], [1.385, 5.097, 3.56], [0.157, 2.169, 3.857], [0.311, 4.48, 9.728], [1.505, 8.48, 8.642], [3.772, 8.764, 4.205], [10.658, 1.251, 0.976], [4.322, 1.086, 6.87], [6.613, 0.956, 1.314], [2.168, 2.72, 5.567], [6.515, 10.181, 6.729], [8.577, 5.911, 5.637], [9.141, 2.828, 5.819], [5.695, 6.682, 2.309], [3.673, 7.612, 9.812], [5.945, 8.965, 9.324], [5.587, 3.885, 1.36], [7.87, 10.218, 4.433], [7.137, 6.98, 8.136], [1.536, 6.342, 0.07], [4.956, 6.108, 7.044], [4.471, 3.079, 8.919], [3.843, 3.585, 3.743], [6.929, 3.365, 8.997], [0.033, 6.604, 2.183], [8.891, 6.181, 0.035], [8.4, 10.464, 10.538], [3.418, 10.367, 8.762], [0.474, 5.019, 5.833], [1.538, 10.204, 10.618], [2.558, 6.902, 6.176], [4.478, 9.938, 0.761], [10.49, 10.577, 8.954], [8.666, 7.188, 3.145], [8.104, 2.113, 3.364], [1.945, 1.607, 9.365], [2.533, 8.419, 1.608], [5.394, 5.518, 9.394], [10.436, 4.262, 1.27], [4.561, 8.55, 7.198], [4.071, 5.974, 4.456], [1.517, 9.664, 6.542], [9.285, 2.635, 9.494], [4.586, 0.516, 3.647], [5.96, 0.653, 9.474], [8.203, 3.284, 0.851]], "Ta": [[10.202, 10.392, 0.125], [1.067, 7.912, 6.673], [9.292, 4.331, 10.52], [7.667, 3.604, 4.68], [0.157, 1.95, 5.711], [4.454, 7.565, 5.461], [1.525, 5.143, 1.585], [3.666, 9.763, 2.423], [5.174, 7.272, 8.685], [6.873, 7.846, 3.045], [5.503, 4.307, 7.858], [1.992, 8.139, 10.592], [1.474, 10.527, 8.432], [4.866, 4.902, 2.706], [8.713, 6.716, 7.274], [8.36, 10.289, 6.256], [9.478, 7.619, 1.245], [0.39, 4.774, 7.903], [8.5, 2.83, 7.821], [5.15, 10.489, 8.075]], "Zr": [[4.19, 1.981, 4.958], [2.869, 2.486, 7.769], [6.64, 0.643, 3.343], [6.504, 9.92, 0.295], [10.285, 5.979, 4.149], [2.556, 4.784, 5.295], [2.247, 1.462, 0.602], [5.92, 2.439, 10.769], [9.743, 2.632, 2.284]]}}, "run_times": ["melt and quench on the learned potential PET-MAD-S 1.6 (with VASP's single points, to correct its pressure), 6 runs (97 to 100 atoms): 3,393 to 7,747 s each on 4 vCPUs (AMD EPYC, Intel Xeon).", "r²SCAN+rVV10 relaxation in VASP, 6 runs (97 to 100 atoms): 296 to 1,809 s each on 16 vCPUs (AMD EPYC).", "r²SCAN response to a field in VASP, 4 runs (97 to 100 atoms): 1,213 to 3,192 s each on 16 vCPUs (AMD EPYC, Intel Xeon).", "r²SCAN+rVV10 force constants in VASP, 4 runs (97 to 100 atoms): 425 to 943 s each on 16 vCPUs (AMD EPYC).", "r²SCAN+rVV10 elastic constants in VASP, 6 runs (97 to 100 atoms): 545 to 1,320 s each on 16 vCPUs (AMD EPYC, Intel Xeon).", "HSE06 levels in VASP, 4 runs (97 to 100 atoms): 249 to 404 s each on 16 vCPUs (AMD EPYC, Intel Xeon).", "r²SCAN optical spectrum in VASP, 4 runs (97 to 100 atoms): 920 to 1,114 s each on 16 vCPUs (AMD EPYC, Intel Xeon)."]}